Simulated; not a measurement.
{"formula": "YCuW2O8", "space_group": "P-1", "property": "lattice thermal conductivity", "of": {"temperature_K": 300}, "method": {"name": "harmonic phonons by finite displacements in r²SCAN", "program": "Our DFT code for the forces and phonopy 4.13 for the interpolation, with our own scripts for the force constants and sums", "known_error": "In our tests of r²SCAN, 11 of 136 crystals with a measured structure had an imaginary mode, and in 7 crystals whose lowest mode was at 20i to 73i cm⁻¹, VASP's lay within 9 cm⁻¹ of it."}, "notes": ["Wavevectors q are in the reciprocal axes of the conventional cell.", "The values leave out spin–orbit coupling.", "The remaining notes are on the crystal's structure and ground state.", "A real form can lie above another if it is made at high pressure or temperature. DFT can also misrank two forms, as r²SCAN puts rutile above anatase, and hcp Co above bcc.", "r²SCAN binds monovalent Cu in oxides too weakly against divalent Cu and the metal, by about 0.1 eV for each Cu atom in our test against measurement. So it makes Cu₂O unstable against CuO and Cu, though the real one is stable.", "r²SCAN puts Cu's and Ag's filled d levels too high, so such a compound's gap is typically 0.8 to 1.5 eV too narrow, and can close."], "values": {"conductivity_W_per_m_K": null}, "structure": {"cell": {"a": 4.999, "b": 6.013, "c": 6.038, "alpha": 109.62, "beta": 91.91, "gamma": 113.13}, "sites": [["Y", "1a", 0, 0, 0], ["Cu", "1f", 0.5, 0, 0.5], ["W", "2i", 0.2439, 0.4799, 0.6714], ["O", "2i", 0.007, 0.255, 0.7868], ["O", "2i", 0.0323, 0.6935, 0.6685], ["O", "2i", 0.457, 0.2958, 0.5242], ["O", "2i", 0.4906, 0.2662, 0.0717]], "relaxed_in": "r²SCAN", "starting_structure": "a calculated one from the Materials Project"}, "ground_state": {"method": "r²SCAN", "program": "our DFT code", "energy_above_hull_meV_per_atom": 21, "magnetic_order": "none"}, "notes_on_the_results": {"notes": ["No conductivity was calculated, since the Boltzmann equation needs every phonon to be real.", "There are imaginary modes at 1 of the 9 wavevectors that were calculated. The lowest calculated mode is 18i cm⁻¹ at q = (2/5, 1/5, −3/5). It has 41% of its kinetic energy on Y, 33% on W and 25% on O. Y moves furthest. So the crystal would probably distort at 0 K, unless zero-point motion prevents it. Heat can make such a structure stable, which harmonic phonons can't show.", "The remaining notes are on the crystal's structure and ground state.", "Another structure of this formula, a measured one (COD 2002699) in space group P2/c, lies 6 meV per atom below the crystal."]}, "run_times": {"this_property": ["Our DFT code, r²SCAN single point, 196 runs: from 9 s (12 atoms, 192 k-points) to 74 s (60 atoms, 32 k-points) on 16 vCPUs, summing to 82 min.", "Our DFT code, r²SCAN single point (12 atoms, 160 k-points): 29 s on 4 vCPUs (AMD EPYC).", "Our DFT code, r²SCAN DFPT permittivity and Born charges with their ground state (12 atoms, 120 k-points, further k-points of its own for the field's response): 34 s on 16 vCPUs (AMD EPYC).", "phonopy, phonon spectrum and thermal properties from given force constants (12 atoms): 5 s on 4 vCPUs (AMD EPYC).", "phonopy, phonon density of states from given force constants (12 atoms): 3 s on 4 vCPUs (AMD EPYC).", "Together these used 22 vCPU-hours."]}}